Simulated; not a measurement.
{"formula": "FeNi2Zn", "space_group": "I4/mmm", "property": "relaxed structure and formation energy", "method": {"name": "r²SCAN", "program": "dft", "known_error": "On magnetic metals in our tests, it missed measured formation enthalpies by 0.08 eV per atom and volumes by 2% on average. Its competing phases and elements may have used any of our builds. Put on one zero, their energies agreed within 0.13 meV per atom in nine of ten, but about one magnetic run in fifty ended in another state."}, "notes": ["A learned potential took the relaxation's first steps, and DFT finished it. No distortion of lower symmetry was looked for, except any that an order of spins or orbitals brings, so the crystal may be unstable against one.", "The hull is built from a list of measured and predicted phases of these elements, in the same method. Most of those were relaxed by a learned potential and then loosely by DFT, which in a few left the potential's cell as it was.", "In our tests the cohesive energies of 22 transition metals missed by 0.4 eV per atom on average, and a compound carries its elements' errors in proportion.", "The states at the Fermi level are averaged over about 0.1 eV.", "The formation energy is relative to ferromagnetic bcc Fe, ferromagnetic fcc Ni and hcp Zn.", "r²SCAN puts the magnetic metals Cr, Fe and Co too low in energy beside many of their compounds, so one that has been made can seem unstable, most of all where that element is among its competing phases. In our tests, the formation energies of CoSb, Co₂P, Zr₂Co, HfCo₂, FeGe, FeSi and Cr₃Si lay about 0.1 to 0.2 eV per atom above measured ones, but those of Pt's alloys with Cr or Fe (CrPt₃, FePt, FePt₃ and Fe₃Pt) lay about as far below.", "r²SCAN can give a metal moments that are too large, or that the real one lacks, and can choose the wrong order."], "values": {"formation_energy_eV_per_atom": -0.166, "energy_above_hull_meV_per_atom": 13, "cohesive_energy_eV_per_atom": 4.03, "band_gap_eV": 0.0, "states_at_fermi_level_per_eV_per_atom": 0.29, "unenhanced_sommerfeld_coefficient_mJ_per_K2_per_mol_of_atoms": 0.69, "density_g_per_cm3": 8.65, "volume_Å3_per_atom": 11.45, "magnetic_order": "ferromagnetic", "kind_of_order_is_decided_in_this_method": true, "net_moment_μB_per_formula_unit": 4.13, "dimensions_of_bonding": 3, "is_polar": false, "nearest_neighbours_Å": {"Fe–Ni": 2.49, "Ni–Zn": 2.49}, "neighbours": {"Fe": "8 Ni at 2.49 Å and 4 Zn at 2.63 Å [cuboctahedron]", "Ni": "4 Fe at 2.49 Å, 4 Zn at 2.49 Å and 4 Ni at 2.63 Å [cuboctahedron]", "Zn": "8 Ni at 2.49 Å and 4 Fe at 2.63 Å [cuboctahedron]"}, "shortest_distances_of_other_pairs_Å": {"Fe–Fe": 3.71, "Zn–Zn": 3.71}, "lowest_mixture_of_other_formulas": [{"formula": "FeNi", "space_group": "P4/mmm", "share_of_atoms": 0.5, "formation_energy_eV_per_atom": -0.105, "structure_is_from": "the Materials Project"}, {"formula": "NiZn", "space_group": "P4/mmm", "share_of_atoms": 0.5, "formation_energy_eV_per_atom": -0.254, "structure_is_from": "the Materials Project"}], "energy_above_that_mixture_meV_per_atom": 13}, "structure": {"cell": {"a": 3.713, "c": 6.645}, "sites": [["Fe", "2a", 0, 0, 0], ["Ni", "4d", 0, 0.5, 0.25], ["Zn", "2b", 0, 0, 0.5]], "relaxed_in": "r²SCAN", "before_relaxation": {"source": "a calculated one from the Alexandria database", "space_group": "I4/mmm", "cell": {"a": 3.717, "c": 6.816}, "sites": [["Fe", "2a", 0, 0, 0], ["Ni", "4d", 0, 0.5, 0.25], ["Zn", "2b", 0, 0, 0.5]]}}, "notes_on_the_results": {"notes": ["Another structure of this formula, one from Alexandria in space group P4/mmm, lies 15 meV per atom above the crystal."]}, "run_times": {"relaxation_and_ground_state": ["The learned potential PET-OMat, first guess at the structure, which DFT may not use (4 atoms): 12 s on 4 vCPUs (AMD EPYC).", "r²SCAN single point, 9 runs: from 4 s (4 atoms, 200 k-points, spin-polarised) to 28 s (16 atoms, 256 k-points, spin-polarised, light settings) on 4 vCPUs (AMD EPYC), summing to 1.9 min.", "r²SCAN single point, 5 runs (spin-polarised): from 6 s (8 atoms, 512 k-points, light settings) to 15 s (16 atoms, 256 k-points, light settings) on 16 vCPUs (AMD EPYC), summing to 61 s.", "r²SCAN relaxation (4 atoms, 800 k-points, spin-polarised, 6 steps): 13 s on 4 vCPUs (AMD EPYC).", "r²SCAN relaxation, 2 runs (spin-polarised): 14 s (8 atoms, 450 k-points, 6 steps) and 15 s (4 atoms, 4,500 k-points, 5 steps) on 16 vCPUs (AMD EPYC).", "r²SCAN single point with band energies (4 atoms, 4,500 k-points, bands at 392 k-points, spin-polarised): 13 s on 16 vCPUs (AMD EPYC).", "Together these used 37 vCPU-minutes."]}}